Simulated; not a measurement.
{"formula": "Y4Co3C5", "space_group": "C2/m", "property": "magnetic ordering temperature, exchange couplings and magnons", "method": {"name": "r²SCAN linear response, with a classical Monte Carlo", "program": "The DFT code and UppASD 6.0.2"}, "notes": ["The spins are turned slightly, with all the electrons free to relax, and the energy is mapped on E = −Σ J e·e over pairs of unit vectors, so a positive J favours parallel spins.", "The response is on a k-mesh of 588 points, with 132 empty bands and a smearing of 0.1 eV.", "The model leaves out anisotropy, which can hold a collinear order against a small gain.", "The Curie–Weiss temperature is much rougher than an ordering temperature, and can have the wrong sign where couplings compete.", "A coupling's neighbours are the number of such pairs that an atom of its first site has, on average.", "An element's sites are numbered as they come in the structure.", "The remaining notes are on the crystal's structure and ground state.", "r²SCAN puts the magnetic metals Cr, Fe and Co too low in energy beside many of their compounds, so one that has been made can seem unstable, most of all where that element is among its competing phases.", "r²SCAN can give a metal moments that are too large, or that the real one lacks, and can choose the wrong order."], "caution": "Some of these results are doubtful; see the notes after them.", "structure": {"cell": {"a": 11.165, "b": 3.713, "c": 9.37, "beta": 114.5}, "sites": [["Y", "4i", 0.1039, 0, 0.395], ["Y", "4i", 0.2552, 0, 0.8323], ["Co", "2a", 0, 0, 0], ["Co", "4i", 0.4566, 0, 0.166], ["C", "2b", 0, 0.5, 0], ["C", "4i", 0.3143, 0, 0.3857], ["C", "4i", 0.3983, 0, 0.3153]], "relaxed_in": "r²SCAN", "starting_structure": "a calculated one from the Alexandria database"}, "values": {"curie_temperature_K": null, "mean_field_temperature_K": null, "curie_weiss_temperature_K": 51, "model_keeps_the_order": false, "magnon_bandwidth_meV": null, "mean_spins_with_what_they_induce_μB": {"Co1": 0.96}, "chief_couplings": [{"pair": "Co1–Co1", "distance_Å": 3.71, "neighbours": 2, "J_meV": 0.68}, {"pair": "Co1–Co1", "distance_Å": 5.88, "neighbours": 4, "J_meV": 2.03}, {"pair": "Co1–Co1", "distance_Å": 7.89, "neighbours": 4, "J_meV": -0.74}, {"pair": "Co1–Co1", "distance_Å": 8.89, "neighbours": 4, "J_meV": -0.22}, {"pair": "Co1–Co1", "distance_Å": 9.37, "neighbours": 2, "J_meV": 4.62}, {"pair": "Co1–Co1", "distance_Å": 10.08, "neighbours": 4, "J_meV": 0.57}, {"pair": "Co1–Co1", "distance_Å": 11.14, "neighbours": 2, "J_meV": -0.24}]}, "ground_state": {"method": "r²SCAN", "program": "dft", "energy_above_hull_meV_per_atom": 57, "magnetic_order": "ferromagnetic", "kind_of_order_is_decided_in_this_method": false}, "notes_on_the_results": {"notes": ["In this calculation it is a metal.", "All of one atom's couplings add up to: Co1 +13.2 meV. The model fades them out between 7 and 14 Å, and each sum is of the faded ones, though the chief couplings are given whole.", "Cooled in UppASD, the model ends in a spiral with a period of about 20 Å, 0.79 meV per spin below this order. That gain is 10.7% of the cooled state's energy. In that state the Co1–Co1 pairs at 5.88 Å that are parallel in this order have a mean cosine of +0.83, and the Co1–Co1 pairs at 7.89 Å that are parallel in this order have a mean cosine of −0.20.", "In a classical Monte Carlo (UppASD) the cooled state orders at 38 K, against 57 K in mean field. Since that state isn't the collinear order that was calculated, neither of its temperatures is given as a value. Couplings from small turns may not hold so far from the calculated order, so they suggest only that turning some spins would lower it. Moments this small change their size as they turn, which the model leaves out, so the temperatures may be wrong by a factor of two or more.", "The remaining notes are on the crystal's structure and ground state.", "The magnetic order is undecided, since the lowest states are too close to rank with confidence."]}, "run_times": {"this_property": ["r²SCAN single point (12 atoms, 120 k-points, spin-polarised, light settings): 16 s on 4 vCPUs (AMD EPYC).", "r²SCAN single point with exchange couplings (12 atoms, 588 k-points, spin-polarised): 26 min on 16 vCPUs (AMD EPYC).", "UppASD, classical Heisenberg Monte Carlo temperature scan with the model's ground state (1 spin and 34 couplings per cell, supercells of some thousands of spins): 60 s on 16 vCPUs (AMD EPYC).", "Together these used 7.2 vCPU-hours."]}}